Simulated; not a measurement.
{"formula": "RbLi2H3", "space_group": "I4/mmm", "property": "effective masses", "method": {"name": "r²SCAN without spin–orbit coupling or phonons, as the bare bands' conductivity masses, averaged over each edge's carriers at 300 K", "program": "The DFT code and BoltzTraP2 26.3.1", "known_error": "In our tests against HSE06 with spin–orbit coupling, r²SCAN's mean masses were 8% off for the electrons of 12 semiconductors and 13% off for the holes of nine, which were mostly too light."}, "notes": ["A carrier's mass is the harmonic mean over directions.", "The distance to the next band is the least at one k-point, among the states within 0.1 eV of the edge.", "Coordinates of k are in the reciprocal axes of the conventional cell.", "The remaining notes are on the crystal's structure and ground state.", "The gap in r²SCAN is typically 20 to 30% too narrow, by our tests."], "structure": {"cell": {"a": 3.97, "c": 10.093}, "sites": [["Rb", "2a", 0, 0, 0], ["Li", "4e", 0, 0, 0.3097], ["H", "2b", 0, 0, 0.5], ["H", "4d", 0, 0.5, 0.25]], "relaxed_in": "r²SCAN", "starting_structure": "a calculated one from the Alexandria database"}, "values": {"electron_mass_mₑ": 0.52, "electron_masses_by_direction_mₑ": {"in the ab plane": 0.51, "along c": 0.53}, "electron_density_of_states_mass_mₑ": 1.6, "effective_density_of_conduction_states_at_300_K_per_cm3": 5.2e+19, "conduction_bottom_at": "near k = (0.29, 0.29, 1)", "distance_to_the_next_conduction_band_eV": 1.69, "hole_mass_mₑ": 0.55, "hole_masses_by_direction_mₑ": {"in the ab plane": 0.38, "along c": 4.2}, "hole_density_of_states_mass_mₑ": 0.8, "effective_density_of_valence_states_at_300_K_per_cm3": 1.8e+19, "valence_top_at": "Γ", "distance_to_the_next_valence_band_eV": 1.96}, "ground_state": {"method": "r²SCAN", "program": "dft", "energy_above_hull_meV_per_atom": 29, "magnetic_order": "none"}, "run_times": {"this_property": ["r²SCAN single point with band energies, 6 runs (6 atoms, 128 k-points): from 4 s (bands at 1 k-point) to 10 s (bands at 320 k-points) on 4 vCPUs (Intel Xeon), summing to 47 s.", "BoltzTraP2, band interpolation and Boltzmann transport (6 atoms, 2 bands, 565 irreducible k-points): 8 s on 4 vCPUs (AMD EPYC).", "Together these used 3.7 vCPU-minutes."]}}